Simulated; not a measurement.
{"formula": "La5MgGa4", "space_group": "P4/mmm", "property": "Bader charges", "method": {"name": "r²SCAN, with Bader's analysis of the density", "program": "our DFT code", "known_error": "In our tests on over 100 crystals, our DFT code's and VASP's mean charges of an element differed by 0.01 e in the median, and by about 0.3 e at most, in perchlorates, where our DFT code's match a calculation with all the electrons."}, "notes": ["Sites are numbered by element in the order of the structure's list, and are given only where an element's atoms differ by 0.05 e or more.", "A Bader charge is not an oxidation state: in a salt it's usually smaller, and in an alloy it also counts how the atoms share the space.", "Our own script averages the atoms' charges, and gives any maximum of the density on a bond between two like atoms of a non-metal or metalloid to those atoms.", "Electrons between the atoms, as in an electride, count as an atom's unless the density has a maximum there."], "structure": {"cell": {"a": 3.782, "c": 19.418}, "sites": [["La", "1a", 0, 0, 0], ["La", "2g", 0, 0, 0.1937], ["La", "2g", 0, 0, 0.3859], ["Mg", "1d", 0.5, 0.5, 0.5], ["Ga", "2h", 0.5, 0.5, 0.0968], ["Ga", "2h", 0.5, 0.5, 0.2944]], "relaxed_in": "r²SCAN", "starting_structure": "a calculated one from the Alexandria database"}, "values": {"mean_charges_e": {"La": 1.12, "Mg": -0.48, "Ga": -1.28}, "charges_of_unlike_sites_e": {"La1": 1.2, "La2": 1.21, "La3": 0.99, "Ga1": -1.21, "Ga2": -1.35}, "mean_basin_volumes_Å3": {"La": 26.1, "Mg": 29.0, "Ga": 29.6}}, "ground_state": {"method": "r²SCAN", "program": "our DFT code", "energy_above_hull_meV_per_atom": 74, "magnetic_order": "none"}, "run_times": {"this_property": ["Our DFT code, r²SCAN single point with Bader charges (10 atoms, 324 k-points): 38 s on 4 vCPUs (AMD EPYC)."]}}